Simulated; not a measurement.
{"formula": "Co2(AsO4)Cl", "space_group": "P2_1/m", "property": "a calculation that gave no result", "of": {"calculation": "magnetocrystalline anisotropy", "settings": {"functional": "r2SCAN", "self-consistent": false}}, "method": {"name": "magnetocrystalline anisotropy, for the crystal as relaxed in r²SCAN+U (U = 2.3 eV on Co)", "program": "dft"}, "notes": ["The remaining notes are on the crystal's structure and ground state.", "In our tests on oxides, the gap in r²SCAN with a U missed measured ones by 0.5 eV on average, and was about as often too wide as too narrow.", "r²SCAN+U can choose the wrong magnetic order, or give one to a crystal that really has none."], "structure": {"cell": {"a": 4.979, "b": 6.672, "c": 6.791, "beta": 90.77}, "sites": [["Co", "2a", 0, 0, 0], ["Co", "2e", 0.3485, 0.25, 0.2649], ["As", "2e", 0.4928, 0.25, 0.7622], ["O", "2e", 0.2451, 0.25, 0.9396], ["O", "2e", 0.33, 0.25, 0.5494], ["O", "4f", 0.3079, 0.5468, 0.1989], ["Cl", "2e", 0.8352, 0.25, 0.2424]], "relaxed_in": "r²SCAN+U (U = 2.3 eV on Co)", "starting_structure": "a measured one from the Crystallography Open Database"}, "ground_state": {"method": "r²SCAN+U", "program": "dft", "energy_above_hull_meV_per_atom": 0, "magnetic_order": "antiferromagnetic"}, "notes_on_the_results": {"notes": ["The anisotropy is not settled, since the spins' response to spin–orbit coupling comes out unstable. An unstable response may be the method's fault, or the calculated collinear order may be no minimum."]}, "run_times": {"this_calculation": ["r²SCAN single point with force-theorem magnetic anisotropy, stopped by an error, 3 runs (32 atoms, 24 k-points, spin-polarised): 89 s to 3.6 min each on 16 vCPUs (AMD EPYC), summing to 6.9 min."]}}